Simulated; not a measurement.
{"series": "Adatoms at a B step (with a triangular microfacet) of Pd(111)", "what_changes": "the adatom", "about": "These values are gathered from the members' own records, and the series may have further members that aren't given here. A pair of members is compared in the methods that have both. The methods disagree on it if two put it in opposite orders, each by more than any stated margin, and it's otherwise too close to tell if one is within that margin. Signs are counted likewise. A percentage is null where the mean size is within the margin. Agreement between methods doesn't show that they're right.", "quantities": [{"quantity": "barrier for hopping along the step's foot, in eV", "methods_and_checks": ["Plane-wave PAW in the DFT code. Sites and paths were searched on a learned potential that was corrected to each member's first method, and were converged in every semilocal one, while any hybrid's values are single points. The steps lie only four to six rows apart, and wider terraces weren't tried. That, the slab's thinness and its k-mesh can each move a small value by a large part of itself. A barrier for hopping is the highest saddle on the lowest route that was found from the adatom's lowest site to a copy of it, less that site's energy. Against 5 measured barriers along steps, r²SCAN+rVV10's median error is 35% (0.27 eV), and against 10 measured Ehrlich–Schwoebel barriers it is 0.15 eV (120% of their mean size), with 0.68 eV the worst. PBEsol's are 39% and 136%, and RPBE's 30% and 98%. Always guessing the median measured value would err by 18% and 0.05 eV (44%), so both miss our marks. It was noticed afterwards that one measured descent probably counts from a trap at the step's brink. Counted so, r²SCAN+rVV10's median error falls to 0.10 eV (85%), which still misses. Real steps have kinks, at which descent can be easier."], "members": [{"member": "Mg", "note": "Its own record lists a doubt.", "PBEsol": 0.248, "r²SCAN+rVV10": 0.255, "RPBE": 0.233}, {"member": "Al", "note": "Its own record lists a doubt, and the adatom is only metastable on the surface.", "PBEsol": 0.313, "r²SCAN+rVV10": 0.327, "RPBE": 0.272}, {"member": "Ti", "note": "Its own record lists a doubt, and the adatom is only metastable on the surface.", "PBEsol": 0.241, "r²SCAN+rVV10": 0.301, "RPBE": 0.21}, {"member": "Cr", "note": "Its own record lists a doubt, and the adatom is only metastable on the surface.", "PBEsol": 0.359, "r²SCAN+rVV10": 0.432, "RPBE": 0.349}, {"member": "Mn", "note": "Its own record lists a doubt.", "PBEsol": 0.327, "r²SCAN+rVV10": 0.301, "RPBE": 0.269}, {"member": "Fe", "note": "Its own record lists a doubt, and the adatom is only metastable on the surface.", "PBEsol": 0.363, "r²SCAN+rVV10": 0.426, "RPBE": 0.318}, {"member": "Co", "note": "Its own record lists a doubt, and the adatom is only metastable on the surface.", "PBEsol": 0.305, "r²SCAN+rVV10": 0.367, "RPBE": 0.257}, {"member": "Ni", "note": "Its own record lists a doubt.", "PBEsol": 0.394, "r²SCAN+rVV10": 0.405, "RPBE": 0.33}, {"member": "Cu", "note": "Its own record lists a doubt.", "PBEsol": 0.368, "r²SCAN+rVV10": 0.376, "RPBE": 0.302}, {"member": "Zn", "note": "Its own record lists a doubt.", "PBEsol": 0.3, "r²SCAN+rVV10": 0.314, "RPBE": 0.245}, {"member": "Zr", "note": "Its own record lists a doubt, and the adatom is only metastable on the surface.", "PBEsol": 0.389, "r²SCAN+rVV10": 0.437, "RPBE": 0.291}, {"member": "Nb", "note": "Its own record lists a doubt, and the adatom is only metastable on the surface.", "PBEsol": 0.399, "r²SCAN+rVV10": 0.423, "RPBE": 0.22}, {"member": "Mo", "note": "Its own record lists a doubt, and the adatom is only metastable on the surface.", "PBEsol": 0.387, "r²SCAN+rVV10": 0.438, "RPBE": 0.214}, {"member": "Ru", "note": "Its own record lists a doubt, and the adatom is only metastable on the surface.", "PBEsol": 0.591, "r²SCAN+rVV10": 0.57, "RPBE": 0.48}, {"member": "Rh", "note": "Its own record lists a doubt, and the adatom is only metastable on the surface.", "PBEsol": 0.512, "r²SCAN+rVV10": 0.437, "RPBE": 0.393}, {"member": "Pd", "note": "Its own record lists a doubt.", "PBEsol": 0.509, "r²SCAN+rVV10": 0.487, "RPBE": 0.395}, {"member": "Ag", "note": "Its own record lists a doubt.", "PBEsol": 0.38, "r²SCAN+rVV10": 0.374, "RPBE": 0.291}, {"member": "In", "note": "Its own record lists a doubt.", "PBEsol": 0.367, "r²SCAN+rVV10": 0.372, "RPBE": 0.284}, {"member": "Sn", "note": "Its own record lists a doubt.", "PBEsol": 0.463, "r²SCAN+rVV10": 0.475, "RPBE": 0.384}, {"member": "Sb", "note": "Its own record lists a doubt.", "PBEsol": 0.607, "r²SCAN+rVV10": 0.623, "RPBE": 0.514}, {"member": "Hf", "note": "Its own record lists a doubt, and the adatom is only metastable on the surface.", "PBEsol": 0.456, "r²SCAN+rVV10": 0.501, "RPBE": 0.3}, {"member": "Ta", "note": "Its own record lists a doubt, and the adatom is only metastable on the surface.", "PBEsol": 0.374, "r²SCAN+rVV10": 0.379, "RPBE": 0.205}, {"member": "Ir", "note": "Its own record lists a doubt, and the adatom is only metastable on the surface.", "PBEsol": 0.719, "r²SCAN+rVV10": 0.642, "RPBE": 0.588}, {"member": "Pt", "note": "Its own record lists a doubt, and the adatom is only metastable on the surface.", "PBEsol": 0.712, "r²SCAN+rVV10": 0.654, "RPBE": 0.563}, {"member": "Au", "note": "Its own record lists a doubt.", "PBEsol": 0.517, "r²SCAN+rVV10": 0.501, "RPBE": 0.39}, {"member": "Bi", "note": "Its own record lists a doubt.", "PBEsol": 0.571, "r²SCAN+rVV10": 0.582, "RPBE": 0.484}], "agreement": {"margin": 0.02, "all methods": {"on_each_member's_sign": {"agree": 26, "disagree": 0}, "on_each_pair's_order": {"agree": 221, "disagree": 37, "too_close_to_tell": 67}}, "r²SCAN+rVV10 against PBEsol": {"on_each_member's_sign": {"agree": 26, "disagree": 0}, "on_each_pair's_order": {"agree": 256, "disagree": 6, "too_close_to_tell": 63}, "mean_difference": 0.00877, "mean_absolute_difference_as_percent_of_the_mean_size": 7.4, "mean_absolute_difference_in_changes_between_members_as_percent_of_their_mean_size": 31.3}, "RPBE against PBEsol": {"on_each_member's_sign": {"agree": 26, "disagree": 0}, "on_each_pair's_order": {"agree": 236, "disagree": 24, "too_close_to_tell": 65}, "mean_difference": -0.0919, "mean_absolute_difference_as_percent_of_the_mean_size": 21.4, "mean_absolute_difference_in_changes_between_members_as_percent_of_their_mean_size": 39.3}}}, {"quantity": "Ehrlich–Schwoebel barrier, by a hop, in eV", "methods_and_checks": ["Plane-wave PAW in the DFT code. Sites and paths were searched on a learned potential that was corrected to each member's first method, and were converged in every semilocal one, while any hybrid's values are single points. The steps lie only four to six rows apart, and wider terraces weren't tried. That, the slab's thinness and its k-mesh can each move a small value by a large part of itself. An Ehrlich–Schwoebel barrier is the descent's saddle less that of the terrace's hop. Against 5 measured barriers along steps, r²SCAN+rVV10's median error is 35% (0.27 eV), and against 10 measured Ehrlich–Schwoebel barriers it is 0.15 eV (120% of their mean size), with 0.68 eV the worst. PBEsol's are 39% and 136%, and RPBE's 30% and 98%. Always guessing the median measured value would err by 18% and 0.05 eV (44%), so both miss our marks. It was noticed afterwards that one measured descent probably counts from a trap at the step's brink. Counted so, r²SCAN+rVV10's median error falls to 0.10 eV (85%), which still misses. Real steps have kinks, at which descent can be easier."], "members": [{"member": "Mg", "note": "Its own record lists a doubt.", "PBEsol": 0.639, "r²SCAN+rVV10": 0.607, "RPBE": 0.533}, {"member": "Al", "note": "Its own record lists a doubt, and the adatom is only metastable on the surface.", "PBEsol": 0.508, "r²SCAN+rVV10": 0.489, "RPBE": 0.422}, {"member": "Ti", "note": "Its own record lists a doubt, and the adatom is only metastable on the surface.", "PBEsol": 1.021, "r²SCAN+rVV10": 1.102, "RPBE": 1.01}, {"member": "Cr", "note": "Its own record lists a doubt, and the adatom is only metastable on the surface.", "PBEsol": 0.657, "r²SCAN+rVV10": 0.642, "RPBE": 0.548}, {"member": "Mn", "note": "Its own record lists a doubt.", "PBEsol": 0.659, "r²SCAN+rVV10": 0.612, "RPBE": 0.527}, {"member": "Fe", "note": "Its own record lists a doubt, and the adatom is only metastable on the surface.", "PBEsol": 0.714, "r²SCAN+rVV10": 0.753, "RPBE": 0.619}, {"member": "Co", "note": "Its own record lists a doubt, and the adatom is only metastable on the surface.", "PBEsol": 0.563, "r²SCAN+rVV10": 0.595, "RPBE": 0.467}, {"member": "Ni", "note": "Its own record lists a doubt.", "PBEsol": 0.605, "r²SCAN+rVV10": 0.645, "RPBE": 0.503}, {"member": "Cu", "note": "Its own record lists a doubt.", "PBEsol": 0.55, "r²SCAN+rVV10": 0.554, "RPBE": 0.408}, {"member": "Zn", "note": "Its own record lists a doubt.", "PBEsol": 0.366, "r²SCAN+rVV10": 0.349, "RPBE": 0.224}, {"member": "Zr", "note": "Its own record lists a doubt, and the adatom is only metastable on the surface.", "PBEsol": 1.2, "r²SCAN+rVV10": 1.254, "RPBE": 1.142}, {"member": "Nb", "note": "Its own record lists a doubt, and the adatom is only metastable on the surface.", "PBEsol": 1.36, "r²SCAN+rVV10": 1.358, "RPBE": 1.228}, {"member": "Mo", "note": "Its own record lists a doubt, and the adatom is only metastable on the surface.", "PBEsol": 1.124, "RPBE": 0.832}, {"member": "Ru", "note": "Its own record lists a doubt, and the adatom is only metastable on the surface.", "PBEsol": 0.792, "r²SCAN+rVV10": 0.787, "RPBE": 0.624}, {"member": "Rh", "note": "Its own record lists a doubt, and the adatom is only metastable on the surface.", "PBEsol": 0.667, "r²SCAN+rVV10": 0.647, "RPBE": 0.507}, {"member": "Pd", "note": "Its own record lists a doubt.", "PBEsol": 0.586, "r²SCAN+rVV10": 0.617, "RPBE": 0.429}, {"member": "Ag", "note": "Its own record lists a doubt.", "PBEsol": 0.491, "r²SCAN+rVV10": 0.515, "RPBE": 0.35}, {"member": "In", "note": "Its own record lists a doubt.", "PBEsol": 0.364, "r²SCAN+rVV10": 0.392, "RPBE": 0.27}, {"member": "Sn", "note": "Its own record lists a doubt.", "PBEsol": 0.62, "r²SCAN+rVV10": 0.657, "RPBE": 0.534}, {"member": "Sb", "note": "Its own record lists a doubt."}, {"member": "Hf", "note": "Its own record lists a doubt, and the adatom is only metastable on the surface.", "PBEsol": 1.268, "r²SCAN+rVV10": 1.332, "RPBE": 1.197}, {"member": "Ir", "note": "Its own record lists a doubt, and the adatom is only metastable on the surface.", "PBEsol": 0.728, "r²SCAN+rVV10": 0.59, "RPBE": 0.532}, {"member": "Pt", "note": "Its own record lists a doubt, and the adatom is only metastable on the surface.", "PBEsol": 0.63, "r²SCAN+rVV10": 0.582, "RPBE": 0.409}, {"member": "Au", "note": "Its own record lists a doubt.", "PBEsol": 0.359, "r²SCAN+rVV10": 0.382, "RPBE": 0.213}, {"member": "Bi", "note": "Its own record lists a doubt."}]}, {"quantity": "Ehrlich–Schwoebel barrier, by exchange, in eV", "methods_and_checks": ["Plane-wave PAW in the DFT code. Sites and paths were searched on a learned potential that was corrected to each member's first method, and were converged in every semilocal one, while any hybrid's values are single points. The steps lie only four to six rows apart, and wider terraces weren't tried. That, the slab's thinness and its k-mesh can each move a small value by a large part of itself. An Ehrlich–Schwoebel barrier is the descent's saddle less that of the terrace's hop. Against 5 measured barriers along steps, r²SCAN+rVV10's median error is 35% (0.27 eV), and against 10 measured Ehrlich–Schwoebel barriers it is 0.15 eV (120% of their mean size), with 0.68 eV the worst. PBEsol's are 39% and 136%, and RPBE's 30% and 98%. Always guessing the median measured value would err by 18% and 0.05 eV (44%), so both miss our marks. It was noticed afterwards that one measured descent probably counts from a trap at the step's brink. Counted so, r²SCAN+rVV10's median error falls to 0.10 eV (85%), which still misses. Real steps have kinks, at which descent can be easier."], "members": [{"member": "Mg", "note": "Its own record lists a doubt.", "PBEsol": 0.373, "r²SCAN+rVV10": 0.307, "RPBE": 0.221}, {"member": "Al", "note": "Its own record lists a doubt, and the adatom is only metastable on the surface.", "PBEsol": -0.017, "r²SCAN+rVV10": -0.036, "RPBE": -0.064}, {"member": "Ti", "note": "Its own record lists a doubt, and the adatom is only metastable on the surface.", "PBEsol": 0.003, "r²SCAN+rVV10": 0.037, "RPBE": 0.006}, {"member": "Cr", "note": "Its own record lists a doubt, and the adatom is only metastable on the surface.", "PBEsol": 0.088, "r²SCAN+rVV10": 0.211, "RPBE": 0.1}, {"member": "Mn", "note": "Its own record lists a doubt.", "PBEsol": 0.185, "r²SCAN+rVV10": 0.198, "RPBE": 0.127}, {"member": "Fe", "note": "Its own record lists a doubt, and the adatom is only metastable on the surface.", "PBEsol": 0.001, "r²SCAN+rVV10": 0.009, "RPBE": -0.021}, {"member": "Co", "note": "Its own record lists a doubt, and the adatom is only metastable on the surface.", "PBEsol": -0.028, "r²SCAN+rVV10": 0.081, "RPBE": -0.01}, {"member": "Ni", "note": "Its own record lists a doubt.", "PBEsol": 0.107, "r²SCAN+rVV10": 0.083, "RPBE": 0.078}, {"member": "Cu", "note": "Its own record lists a doubt.", "PBEsol": 0.277, "r²SCAN+rVV10": 0.226, "RPBE": 0.226}, {"member": "Zn", "note": "Its own record lists a doubt.", "PBEsol": 0.228, "r²SCAN+rVV10": 0.168, "RPBE": 0.183}, {"member": "Zr", "note": "Its own record lists a doubt, and the adatom is only metastable on the surface.", "PBEsol": -0.012, "r²SCAN+rVV10": 0.032, "RPBE": -0.004}, {"member": "Nb", "note": "Its own record lists a doubt, and the adatom is only metastable on the surface.", "PBEsol": 0.035, "r²SCAN+rVV10": 0.089, "RPBE": 0.054}, {"member": "Mo", "note": "Its own record lists a doubt, and the adatom is only metastable on the surface.", "PBEsol": 0.089, "RPBE": 0.069}, {"member": "Ru", "note": "Its own record lists a doubt, and the adatom is only metastable on the surface.", "r²SCAN+rVV10": 0.151, "RPBE": 0.077}, {"member": "Rh", "note": "Its own record lists a doubt, and the adatom is only metastable on the surface.", "PBEsol": -0.03, "r²SCAN+rVV10": 0.021, "RPBE": -0.027}, {"member": "Pd", "note": "Its own record lists a doubt.", "PBEsol": 0.211, "r²SCAN+rVV10": 0.19, "RPBE": 0.183}, {"member": "Ag", "note": "Its own record lists a doubt.", "PBEsol": 0.439, "r²SCAN+rVV10": 0.38, "RPBE": 0.384}, {"member": "In", "note": "Its own record lists a doubt.", "PBEsol": 0.307, "r²SCAN+rVV10": 0.282, "RPBE": 0.295}, {"member": "Sn", "note": "Its own record lists a doubt.", "PBEsol": 0.177, "r²SCAN+rVV10": 0.157, "RPBE": 0.134}, {"member": "Sb", "note": "Its own record lists a doubt."}, {"member": "Hf", "note": "Its own record lists a doubt, and the adatom is only metastable on the surface.", "PBEsol": -0.013, "r²SCAN+rVV10": 0.029, "RPBE": -0.003}, {"member": "Ir", "note": "Its own record lists a doubt, and the adatom is only metastable on the surface.", "PBEsol": -0.077, "r²SCAN+rVV10": 0.011, "RPBE": -0.026}, {"member": "Pt", "note": "Its own record lists a doubt, and the adatom is only metastable on the surface.", "PBEsol": 0.004, "r²SCAN+rVV10": 0.003, "RPBE": 0.0}, {"member": "Au", "note": "Its own record lists a doubt.", "PBEsol": 0.268, "r²SCAN+rVV10": 0.229, "RPBE": 0.243}, {"member": "Bi", "note": "Its own record lists a doubt."}]}, {"quantity": "energy at the step's foot, from the terrace, in eV", "methods_and_checks": ["Plane-wave PAW in the DFT code. Sites and paths were searched on a learned potential that was corrected to each member's first method, and were converged in every semilocal one, while any hybrid's values are single points. The steps lie only four to six rows apart, and wider terraces weren't tried. That, the slab's thinness and its k-mesh can each move a small value by a large part of itself. It is negative where the step's foot binds the adatom more strongly than the terrace does. It wasn't checked against measurements."], "members": [{"member": "Mg", "note": "Its own record lists a doubt.", "PBEsol": -0.709, "r²SCAN+rVV10": -0.735, "RPBE": -0.666}, {"member": "Al", "note": "Its own record lists a doubt, and the adatom is only metastable on the surface.", "PBEsol": -1.007, "r²SCAN+rVV10": -1.013, "RPBE": -0.898}, {"member": "Ti", "note": "Its own record lists a doubt, and the adatom is only metastable on the surface.", "PBEsol": -0.98, "RPBE": -0.926}, {"member": "Cr", "note": "Its own record lists a doubt, and the adatom is only metastable on the surface.", "PBEsol": -0.943, "r²SCAN+rVV10": -0.852, "RPBE": -0.772}, {"member": "Mn", "note": "Its own record lists a doubt.", "PBEsol": -0.831, "RPBE": -0.68}, {"member": "Fe", "note": "Its own record lists a doubt, and the adatom is only metastable on the surface.", "PBEsol": -0.906, "r²SCAN+rVV10": -0.973, "RPBE": -0.774}, {"member": "Co", "note": "Its own record lists a doubt, and the adatom is only metastable on the surface.", "PBEsol": -0.88, "r²SCAN+rVV10": -0.852, "RPBE": -0.702}, {"member": "Ni", "note": "Its own record lists a doubt.", "PBEsol": -0.829, "r²SCAN+rVV10": -0.794, "RPBE": -0.624}, {"member": "Cu", "note": "Its own record lists a doubt.", "PBEsol": -0.728, "r²SCAN+rVV10": -0.757, "RPBE": -0.552}, {"member": "Zn", "note": "Its own record lists a doubt.", "PBEsol": -0.72, "r²SCAN+rVV10": -0.769, "RPBE": -0.558}, {"member": "Zr", "note": "Its own record lists a doubt, and the adatom is only metastable on the surface.", "PBEsol": -1.254, "RPBE": -1.151}, {"member": "Nb", "note": "Its own record lists a doubt, and the adatom is only metastable on the surface.", "PBEsol": -1.476, "r²SCAN+rVV10": -1.509, "RPBE": -1.27}, {"member": "Mo", "note": "Its own record lists a doubt, and the adatom is only metastable on the surface.", "PBEsol": -1.508, "RPBE": -1.236}, {"member": "Ru", "note": "Its own record lists a doubt, and the adatom is only metastable on the surface.", "PBEsol": -1.19, "r²SCAN+rVV10": -1.086, "RPBE": -0.894}, {"member": "Rh", "note": "Its own record lists a doubt, and the adatom is only metastable on the surface.", "PBEsol": -1.091, "r²SCAN+rVV10": -0.992, "RPBE": -0.804}, {"member": "Pd", "note": "Its own record lists a doubt.", "PBEsol": -0.811, "r²SCAN+rVV10": -0.775, "RPBE": -0.573}, {"member": "Ag", "note": "Its own record lists a doubt.", "PBEsol": -0.602, "r²SCAN+rVV10": -0.647, "RPBE": -0.407}, {"member": "In", "note": "Its own record lists a doubt.", "PBEsol": -0.757, "r²SCAN+rVV10": -0.777, "RPBE": -0.537}, {"member": "Sn", "note": "Its own record lists a doubt.", "r²SCAN+rVV10": -0.877, "RPBE": -0.684}, {"member": "Sb", "note": "Its own record lists a doubt."}, {"member": "Hf", "note": "Its own record lists a doubt, and the adatom is only metastable on the surface.", "PBEsol": -1.335, "RPBE": -1.233}, {"member": "Ir", "note": "Its own record lists a doubt, and the adatom is only metastable on the surface.", "r²SCAN+rVV10": -1.276, "RPBE": -1.053}, {"member": "Pt", "note": "Its own record lists a doubt, and the adatom is only metastable on the surface.", "PBEsol": -1.06, "r²SCAN+rVV10": -1.023, "RPBE": -0.795}, {"member": "Au", "note": "Its own record lists a doubt.", "PBEsol": -0.732, "r²SCAN+rVV10": -0.764, "RPBE": -0.485}, {"member": "Bi", "note": "Its own record lists a doubt."}]}, {"quantity": "adsorption energy at the step's foot, in eV", "methods_and_checks": ["Plane-wave PAW in the DFT code. Sites and paths were searched on a learned potential that was corrected to each member's first method, and were converged in every semilocal one, while any hybrid's values are single points. The steps lie only four to six rows apart, and wider terraces weren't tried. That, the slab's thinness and its k-mesh can each move a small value by a large part of itself. An adsorption energy is from the clean slab and the free atom, and is negative where the atom binds. Against 26 measured adsorption energies of metal atoms, nearly all on metals, r²SCAN+rVV10's median error is 26% (0.53 eV; always guessing the measured median gives 15%), and it binds too strongly in 21. That misses our mark of 10%."], "members": [{"member": "Mg", "note": "Its own record lists a doubt.", "PBEsol": -3.646, "r²SCAN+rVV10": -3.694, "RPBE": -2.891}, {"member": "Al", "note": "Its own record lists a doubt, and the adatom is only metastable on the surface.", "PBEsol": -5.992, "r²SCAN+rVV10": -5.895, "RPBE": -5.025}, {"member": "Ti", "note": "Its own record lists a doubt, and the adatom is only metastable on the surface.", "PBEsol": -7.81, "r²SCAN+rVV10": -6.821, "RPBE": -6.483}, {"member": "Cr", "note": "Its own record lists a doubt, and the adatom is only metastable on the surface.", "PBEsol": -4.284, "r²SCAN+rVV10": -3.859, "RPBE": -3.313}, {"member": "Mn", "note": "Its own record lists a doubt.", "PBEsol": -4.806, "r²SCAN+rVV10": -4.527, "RPBE": -3.734}, {"member": "Fe", "note": "Its own record lists a doubt, and the adatom is only metastable on the surface.", "PBEsol": -5.429, "r²SCAN+rVV10": -5.07, "RPBE": -4.179}, {"member": "Co", "note": "Its own record lists a doubt, and the adatom is only metastable on the surface.", "PBEsol": -4.956, "r²SCAN+rVV10": -4.522, "RPBE": -3.664}, {"member": "Ni", "note": "Its own record lists a doubt.", "PBEsol": -4.784, "r²SCAN+rVV10": -4.49, "RPBE": -3.575}, {"member": "Cu", "note": "Its own record lists a doubt.", "PBEsol": -3.978, "r²SCAN+rVV10": -4.017, "RPBE": -2.952}, {"member": "Zn", "note": "Its own record lists a doubt.", "PBEsol": -2.855, "r²SCAN+rVV10": -2.96, "RPBE": -1.888}, {"member": "Zr", "note": "Its own record lists a doubt, and the adatom is only metastable on the surface.", "PBEsol": -9.28, "r²SCAN+rVV10": -8.429, "RPBE": -7.777}, {"member": "Nb", "note": "Its own record lists a doubt, and the adatom is only metastable on the surface.", "PBEsol": -8.427, "r²SCAN+rVV10": -7.393, "RPBE": -6.868}, {"member": "Mo", "note": "Its own record lists a doubt, and the adatom is only metastable on the surface.", "PBEsol": -6.085, "r²SCAN+rVV10": -4.775, "RPBE": -4.45}, {"member": "Ru", "note": "Its own record lists a doubt, and the adatom is only metastable on the surface.", "PBEsol": -5.867, "r²SCAN+rVV10": -5.242, "RPBE": -4.328}, {"member": "Rh", "note": "Its own record lists a doubt, and the adatom is only metastable on the surface.", "PBEsol": -5.342, "r²SCAN+rVV10": -4.629, "RPBE": -3.835}, {"member": "Pd", "note": "Its own record lists a doubt.", "PBEsol": -4.036, "r²SCAN+rVV10": -4.045, "RPBE": -2.78}, {"member": "Ag", "note": "Its own record lists a doubt.", "PBEsol": -3.279, "r²SCAN+rVV10": -3.392, "RPBE": -2.267}, {"member": "In", "note": "Its own record lists a doubt.", "PBEsol": -4.728, "r²SCAN+rVV10": -4.721, "RPBE": -3.627}, {"member": "Sn", "note": "Its own record lists a doubt.", "PBEsol": -6.058, "r²SCAN+rVV10": -5.875, "RPBE": -4.844}, {"member": "Sb", "note": "Its own record lists a doubt.", "PBEsol": -5.865, "r²SCAN+rVV10": -5.483, "RPBE": -4.569}, {"member": "Hf", "note": "Its own record lists a doubt, and the adatom is only metastable on the surface.", "PBEsol": -9.459, "r²SCAN+rVV10": -9.024, "RPBE": -7.935}, {"member": "Ta", "note": "Its own record lists a doubt, and the adatom is only metastable on the surface.", "PBEsol": -9.71, "r²SCAN+rVV10": -8.939, "RPBE": -8.023}, {"member": "W", "note": "Its own record lists a doubt, and the adatom is only metastable on the surface.", "PBEsol": -7.972, "r²SCAN+rVV10": -6.833, "RPBE": -6.303}, {"member": "Ir", "note": "Its own record lists a doubt, and the adatom is only metastable on the surface.", "PBEsol": -6.388, "r²SCAN+rVV10": -5.68, "RPBE": -4.729}, {"member": "Pt", "note": "Its own record lists a doubt, and the adatom is only metastable on the surface.", "PBEsol": -5.645, "r²SCAN+rVV10": -5.344, "RPBE": -4.178}, {"member": "Au", "note": "Its own record lists a doubt.", "PBEsol": -3.835, "r²SCAN+rVV10": -3.95, "RPBE": -2.665}, {"member": "Bi", "note": "Its own record lists a doubt.", "PBEsol": -5.423, "r²SCAN+rVV10": -4.976, "RPBE": -4.145}], "agreement": {"margin": 0.02, "all methods": {"on_each_member's_sign": {"agree": 27, "disagree": 0}, "on_each_pair's_order": {"agree": 324, "disagree": 24, "too_close_to_tell": 3}}, "r²SCAN+rVV10 against PBEsol": {"on_each_member's_sign": {"agree": 27, "disagree": 0}, "on_each_pair's_order": {"agree": 328, "disagree": 18, "too_close_to_tell": 5}, "mean_difference": 0.421, "mean_absolute_difference_as_percent_of_the_mean_size": 7.8, "mean_absolute_difference_in_changes_between_members_as_percent_of_their_mean_size": 22.1}, "RPBE against PBEsol": {"on_each_member's_sign": {"agree": 27, "disagree": 0}, "on_each_pair's_order": {"agree": 336, "disagree": 12, "too_close_to_tell": 3}, "mean_difference": 1.29, "mean_absolute_difference_as_percent_of_the_mean_size": 22.4, "mean_absolute_difference_in_changes_between_members_as_percent_of_their_mean_size": 14.0}}}]}